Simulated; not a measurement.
{"formula": "MgP2", "space_group": "P2_1/c", "property": "spin–orbit splittings at the band edges", "method": {"name": "r²SCAN with spin–orbit coupling", "program": "dft", "known_error": "In our tests on 11 semiconductors with no atom heavier than tellurium, r²SCAN's split-off energies were typically 5% under the measured ones (in Carrier and Wei, arXiv:cond-mat/0403409), while its gaps are usually too narrow, and its spin splittings have had only one test against measurement (Sakano et al., arXiv:1205.3005)."}, "notes": ["The bands, and so the gap, were made self-consistent with spin–orbit coupling, with no atom moved.", "The crystal has an inversion, which with time reversal keeps every level twofold, so no band's spins are split.", "Coordinates of k are in the reciprocal axes of the conventional cell."], "values": {"r²SCAN_gap_without_the_coupling_eV": 1.0, "r²SCAN_gap_with_the_coupling_eV": 1.0, "valence_top_at": "near k = (0, 0.42, 0)", "conduction_bottom_at": "Γ", "valence_spin_splitting_meV": 0, "valence_spin_splitting_coefficient_α_eV_Å": 0, "conduction_spin_splitting_meV": 0, "conduction_spin_splitting_coefficient_α_eV_Å": 0}, "structure": {"cell": {"a": 9.38, "b": 7.635, "c": 7.937, "beta": 102.34}, "sites": [["Mg", "4e", 0.0742, 0.2468, 0.3912], ["Mg", "4e", 0.3897, 0.6004, 0.2243], ["P", "4e", 0.0945, 0.7368, 0.901], ["P", "4e", 0.2321, 0.5267, 0.4498], ["P", "4e", 0.2464, 0.5164, 0.9161], ["P", "4e", 0.3679, 0.5625, 0.7109]], "relaxed_in": "r²SCAN", "starting_structure": "a guess, made by putting other elements into another crystal's structure, and relaxing or resizing it with learned potentials"}, "ground_state": {"method": "r²SCAN", "program": "dft", "energy_above_hull_meV_per_atom": 64, "magnetic_order": "none"}, "notes_on_the_results": {"notes": ["Without the coupling, neither edge is a threefold level that lies clear of the other bands, so no split-off energy is given.", "The remaining notes are on the crystal's structure and ground state.", "At its size, the gap in r²SCAN is typically 20 to 40% too narrow, by our tests, and can be under half the real one."]}, "run_times": {"this_property": ["r²SCAN+SOC single point with band energies (24 atoms, 3×3×3 k-mesh, with a search for the band edges over many further k-points): 22 s on 16 vCPUs (AMD EPYC)."]}}